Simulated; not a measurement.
{"formula": "SrPO3F", "space_group": "P2_1/c", "property": "relaxed structure and formation energy", "method": {"name": "r²SCAN", "program": "dft", "known_error": "On oxides and halides in our tests, it missed measured formation enthalpies by 0.07 eV per atom and volumes by 1% on average. Its competing phases and elements may have used any of our builds. Put on one zero, their energies agreed within 0.13 meV per atom in nine of ten, but about one magnetic run in fifty ended in another state."}, "notes": ["A learned potential took the relaxation's first steps, and DFT finished it. No distortion of lower symmetry was looked for, except any that an order of spins or orbitals brings, so the crystal may be unstable against one.", "The hull is built from a list of measured and predicted phases of these elements, in the same method. Most of those were relaxed by a learned potential and then loosely by DFT, which in a few left the potential's cell as it was.", "A label such as O1 counts that element's sites, in the structure's order.", "Our list of phases has no other structure of this formula, so none was compared.", "The gap in r²SCAN is typically 20 to 30% too narrow, by our tests."], "values": {"formation_energy_eV_per_atom": -3.112, "energy_above_hull_meV_per_atom": 0, "cohesive_energy_eV_per_atom": 5.54, "band_gap_eV": 6.32, "gap_is_direct": false, "least_direct_gap_eV": 6.44, "density_g_per_cm3": 3.77, "volume_Å3_per_atom": 13.63, "magnetic_order": "none", "dimensions_of_bonding": 3, "is_polar": false, "nearest_neighbours_Å": {"P–O": 1.51, "P–F": 1.61, "Sr–O": 2.52}, "neighbours": {"Sr": "7 O at 2.52 to 2.90 Å and 2 F at 2.66 and 2.89 Å [1 more O at 3.37 Å]", "P": "3 O (2 at 1.51 and 1 at 1.52 Å) and 1 F at 1.61 Å", "O1": "1 P at 1.52 Å and 3 Sr (1 at 2.56, 1 at 2.69 and 1 at 2.90 Å)", "O2": "1 P at 1.51 Å and 2 Sr at 2.52 and 2.61 Å", "O3": "1 P at 1.51 Å and 2 Sr at 2.56 and 2.59 Å", "F": "1 P at 1.61 Å and 2 Sr at 2.66 and 2.89 Å"}, "lowest_mixture_of_other_formulas": [{"formula": "SrP2O6", "space_group": "P2_1/c", "share_of_atoms": 0.75, "formation_energy_eV_per_atom": -2.736, "structure_is_from": "the Materials Project"}, {"formula": "SrF2", "space_group": "Fm-3m", "share_of_atoms": 0.25, "formation_energy_eV_per_atom": -4.24, "structure_is_from": "the Materials Project"}], "energy_above_that_mixture_meV_per_atom": 0}, "structure": {"cell": {"a": 6.707, "b": 7.118, "c": 8.724, "beta": 128.26}, "sites": [["Sr", "4e", 0.1651, 0.1376, 0.271], ["P", "4e", 0.2839, 0.6451, 0.1799], ["O", "4e", 0.1152, 0.6831, 0.6172], ["O", "4e", 0.1985, 0.0136, 0.741], ["O", "4e", 0.3529, 0.5994, 0.0494], ["F", "4e", 0.4419, 0.2042, 0.1224]], "relaxed_in": "r²SCAN", "before_relaxation": {"source": "a calculated one from the Materials Cloud three-dimensional crystals database, as copied in the data set Massive Atomic Diversity", "space_group": "P2_1/c", "cell": {"a": 6.707, "b": 7.102, "c": 8.7, "beta": 128.03}, "sites": [["Sr", "4e", 0.1683, 0.1353, 0.2717], ["P", "4e", 0.28, 0.6432, 0.178], ["O", "4e", 0.1122, 0.6822, 0.6145], ["O", "4e", 0.1893, 0.0164, 0.7372], ["O", "4e", 0.3559, 0.5965, 0.0501], ["F", "4e", 0.4447, 0.2012, 0.1202]]}}, "notes_on_the_results": {"notes": ["Through its 7 O and 2 F, Sr shares edges with 6 Sr and 2 P, and corners with 5 P. Through its 3 O and 1 F, P shares edges with 2 Sr, and corners with 5 Sr.", "The formation energy is relative to fcc Sr (ferromagnetic in r²SCAN, unlike the real metal; the moments lower that metal by about 8 meV per Sr atom), black P (measured enthalpies usually start from red P or else from white P, which lies higher), O₂ molecules and F₂ molecules.", "The relaxed crystal is itself among the listed phases, one from OQMD.", "No moments survive from a start with parallel spins.", "The band gap is indirect, from a point near k = (0.56, 0.03, −0.21) to Γ. The least direct gap lies at Γ. Here k is in the reciprocal axes of the conventional cell."]}, "run_times": {"relaxation_and_ground_state": ["The learned potential PET-MAD, first guess at the structure, which DFT may not use (24 atoms): 13 s on 4 vCPUs (AMD EPYC).", "r²SCAN single point, 2 runs (24 atoms): 10 s (36 k-points, spin-polarised) and 10 s (126 k-points) on 16 vCPUs (AMD EPYC).", "r²SCAN relaxation (24 atoms, 36 k-points, 5 steps): 8 s on 16 vCPUs (AMD EPYC).", "r²SCAN single point with band energies, 2 runs (24 atoms, 36 k-points): 5 s (bands at 15 k-points) and 11 s (bands at 79 k-points) on 16 vCPUs (AMD EPYC).", "Together these used 13 vCPU-minutes."]}}